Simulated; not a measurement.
{"formula": "BeSiP2", "space_group": "I-42d", "property": "lattice thermal conductivity", "of": {"temperature_K": 300}, "method": {"name": "the phonons' Boltzmann equation with three-phonon, four-phonon and isotope scattering, and wave-like tunnelling between branches, on forces from r²SCAN", "program": "The DFT code, phono3py 4.13 and FourPhonon 1.3, with our own scripts for the force constants", "known_error": "In our test of r²SCAN near 300 K on 44 crystals that are bonded in three dimensions, it lay typically 13% above single crystals' measured values and 50% above polycrystals', and one in ten was off by a factor of 2."}, "notes": ["The crystal is taken as perfectly ordered, and any mixing of its elements on one kind of site, as in a solid solution, would usually lower the conductivity, and greatly if their masses differ widely.", "The conductivity is a mean over directions, for the perfect lattice as it is at 0 K, whether or not that survives to this temperature.", "The force constants were fitted to the forces in 140 randomly displaced supercells, with Born charges found by perturbation theory with r²SCAN.", "The strongest bonds set the cubic forces' share, which says little of a loosely held atom.", "The carriers' medians are weighted by the heat that each mode carries, and that of the free path needn't be the product of the other two. These medians follow whichever modes still carry the heat, so more scattering can raise them.", "Branches are counted from the lowest at each wavevector.", "The phonons' mesh has 1,210 wavevectors, and a listed mode's share of the heat is that of all its equivalent wavevectors together. The modes nearest Γ also stand for the longer waves that the mesh misses, so their shares, and those of the lowest frequencies, depend on the mesh.", "The grains' walls are taken to scatter every phonon. The values by axis within one grain have the bulk crystal's tunnelling.", "Wavevectors q are in the reciprocal axes of the conventional cell.", "The remaining notes are on the crystal's structure and ground state.", "The gap in r²SCAN is typically 20 to 30% too narrow, by our tests."], "values": {"conductivity_W_per_m_K": 130, "conductivity_by_axis_W_per_m_K": {"a": 120, "b": 120, "c": 130}, "isotopically_pure_conductivity_W_per_m_K": 130, "conductivity_in_100_nm_grains_W_per_m_K": 31, "conductivity_by_axis_within_one_100_nm_grain_W_per_m_K": {"a": 32, "b": 32, "c": 29}, "frequency_below_which_heat_is_carried_in_100_nm_grains_cm-1": {"50%": 164, "90%": 257}, "percent_of_heat_by_the_lowest_three_branches_in_100_nm_grains": 56, "lattice_thermal_diffusivity_mm2_per_s": 68, "isochoric_heat_capacity_MJ_per_m3_K": 1.86, "heat_carriers": {"median_free_path_nm": 640, "median_speed_km_per_s": 4.7, "median_lifetime_ps": 110, "percent_of_heat_capacity_that_carries_half_the_heat": 0.89}, "frequency_below_which_heat_is_carried_cm-1": {"50%": 84, "90%": 203}, "percent_of_heat_by_frequency_cm-1": {"0 to 50": 21, "50 to 75": 19, "75 to 100": 15, "100 to 125": 10, "125 to 150": 11, "150 to 175": 8, "175 to 200": 6, "200 to 225": 5, "225 to 250": 2, "over 250": 3}, "percent_of_heat_by_branch": {"1": 39, "2": 24, "3": 22, "4": 3, "5": 3, "6": 3, "7 to 24": 8}, "modes_that_carry_the_most_heat": [{"branch": 1, "at": "q = (1/11, 0, 1/5)", "equivalent_wavevectors": 8, "frequency_cm-1": 42, "speed_km_per_s": 4.7, "lifetime_ps": 1200, "percent_of_heat": 7.0}, {"branch": 3, "at": "q = (1/11, 0, 0)", "equivalent_wavevectors": 4, "frequency_cm-1": 50, "speed_km_per_s": 8.3, "lifetime_ps": 440, "percent_of_heat": 4.3}, {"branch": 1, "at": "q = (1/11, 1/11, 0)", "equivalent_wavevectors": 4, "frequency_cm-1": 40, "speed_km_per_s": 4.6, "lifetime_ps": 1300, "percent_of_heat": 3.4}, {"branch": 2, "at": "q = (1/11, 1/11, 1/5)", "equivalent_wavevectors": 8, "frequency_cm-1": 54, "speed_km_per_s": 4.8, "lifetime_ps": 550, "percent_of_heat": 2.9}, {"branch": 1, "at": "q = (1/11, 0, 0)", "equivalent_wavevectors": 4, "frequency_cm-1": 35, "speed_km_per_s": 5.9, "lifetime_ps": 520, "percent_of_heat": 2.5}, {"branch": 2, "at": "q = (1/11, 0, 1/5)", "equivalent_wavevectors": 8, "frequency_cm-1": 53, "speed_km_per_s": 6.0, "lifetime_ps": 260, "percent_of_heat": 2.4}, {"branch": 1, "at": "q = (1/11, 1/11, 1/5)", "equivalent_wavevectors": 8, "frequency_cm-1": 53, "speed_km_per_s": 4.7, "lifetime_ps": 460, "percent_of_heat": 2.3}, {"branch": 3, "at": "q = (1/11, 0, 1/5)", "equivalent_wavevectors": 8, "frequency_cm-1": 80, "speed_km_per_s": 8.7, "lifetime_ps": 120, "percent_of_heat": 2.2}], "heat_capacity_weighted_anharmonic_linewidth_percent_of_frequency": 0.24, "cubic_forces_at_classical_thermal_displacements_percent_of_harmonic": 14, "four_phonon_percent_of_heat_carrying_phonons_scattering": 5, "tunnelling_percent_of_conductivity": 0}, "structure": {"cell": {"a": 5.117, "c": 10.201}, "sites": [["Be", "4a", 0, 0, 0], ["Si", "4b", 0, 0, 0.5], ["P", "8d", 0.2367, 0.25, 0.125]], "relaxed_in": "r²SCAN", "starting_structure": "a calculated one from the Alexandria database"}, "ground_state": {"method": "r²SCAN", "program": "dft", "energy_above_hull_meV_per_atom": 0, "magnetic_order": "none"}, "notes_on_the_results": {"notes": ["The conductivity would be 6% higher without four-phonon scattering, and 1% lower in the relaxation-time approximation.", "Our own correction for the longest sound waves, which phono3py's mesh samples poorly, gives 13% of the conductivity.", "By the fitted force constants, the lowest optical mode at Γ is 197 cm⁻¹, moving the atoms mostly perpendicular to c, with 62% of its kinetic energy on P and 29% on Si; and the lowest mode of the waves that double the cell, at q = (1/2, 1/2, 0), is 143 cm⁻¹, with 60% of its kinetic energy on P and 34% on Si.", "A separate calculation of its harmonic spectrum, by frozen waves, found no imaginary mode at its own wavevectors."]}, "run_times": {"this_property": ["Drawing of randomly displaced supercells: 1 s on 4 vCPUs (Intel Xeon).", "r²SCAN single point, 64 runs: from 5 s (24 atoms, 32 k-points) to 11 s (40 atoms, 16 k-points) on 16 vCPUs, summing to 7.5 min.", "r²SCAN single point, 80 runs: from 7 s (24 atoms, 16 k-points) to 16 s (32 atoms, 16 k-points) on 4 vCPUs (AMD EPYC), summing to 14 min.", "r²SCAN DFPT permittivity and Born charges with their ground state (8 atoms, 200 k-points, 600-point k-mesh for the density and further k-points of its own for the field's response): 24 s on 16 vCPUs (AMD EPYC).", "phono3py and FourPhonon, phonon Boltzmann transport with three-phonon scattering and randomly sampled four-phonon processes, after a fit of force constants to given forces (8 atoms, 1,210 three-phonon q-points): 2.4 min on 16 vCPUs (AMD EPYC).", "Together these used 3.7 vCPU-hours."]}}